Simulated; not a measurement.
{"formula": "Ti3NbFe4", "space_group": "P4/mmm", "property": "orbital make-up of the electronic states", "method": {"name": "r²SCAN, with Löwdin's projections of the states", "program": "our DFT code", "known_error": "In our tests on 61 crystals, our DFT code and VASP agreed within 0.05 eV on a centre and 1 point on a share nine times in ten, but another choice of orbitals often changes a share by 10 to 60% of itself, and typically moves a centre by 0.1 eV, or by 0.3 for an early metal's d and 0.7 for a metal's p."}, "notes": ["Our DFT code projects the states on free atoms' orbitals, made orthogonal by Löwdin's method, and our own script averages over energy, so counts and shares are approximate.", "A shell's centre is the mean energy of the middle 80% of its filled states, over all its element's atoms, and its marks are the means around their 10% and 90% points. Its count includes its share of the bonds, so a formally empty shell has one too.", "Energies are from the Fermi level, and states are counted down to −12 eV, or −17 for Ti 3d and Nb 4d. A shell may have gaps between its marks, so its centre is a mean and needn't be a level. Weight in a distant band can pull a mark far out, and the centre too.", "Densities of states are of both spins, and are converged to about 5%, except beside narrow peaks and in dips. Those at the Fermi level are averaged over about 0.1 eV, so beside a steep edge they take in its tail.", "The rest of the states lies in shells that aren't named, such as most elements' outer s, or in no orbital, as between the atoms. Most metals' empty p shells aren't projected on, so their neighbours' counts and shares take in part of that weight.", "The remaining notes are on the crystal's structure and ground state.", "r²SCAN puts the magnetic metals Cr, Fe and Co too low in energy beside many of their compounds, so one that has been made can seem unstable, most of all where that element is among its competing phases.", "r²SCAN can give a metal moments that are too large, or that the real one lacks, and can choose the wrong order."], "structure": {"cell": {"a": 3.023, "c": 12.109}, "sites": [["Ti", "1a", 0, 0, 0], ["Ti", "2g", 0, 0, 0.2467], ["Nb", "1b", 0, 0, 0.5], ["Fe", "2h", 0.5, 0.5, 0.1235], ["Fe", "2h", 0.5, 0.5, 0.3714]], "relaxed_in": "r²SCAN", "starting_structure": "a calculated one from the Alexandria database"}, "values": {"filled_shells": {"Ti 3d": {"electrons_per_atom": 2.9, "centre_eV": -1.94, "lower_mark_eV": -3.7, "upper_mark_eV": -0.5}, "Nb 4d": {"electrons_per_atom": 4.3, "centre_eV": -2.69, "lower_mark_eV": -4.4, "upper_mark_eV": -0.7}, "Fe 3d": {"electrons_per_atom": 6.9, "centre_eV": -2.11, "lower_mark_eV": -3.5, "upper_mark_eV": -0.7}}, "states_at_the_fermi_level_per_eV_per_atom": 0.68, "mean_states_per_eV_per_atom_in_ranges_from_the_fermi_level": {"−1.5 to 0 eV": 1.15, "−0.3 to 0 eV": 0.73, "0 to 0.3 eV": 0.75, "0 to 1.5 eV": 0.81}, "shares_at_the_fermi_level_percent": {"Fe 3d": 45, "Ti 3d": 21, "Nb 4d": 15, "the rest": 18}, "states_at_the_fermi_level_per_eV_per_atom_of_its_element": {"Ti 3d": 0.39, "Nb 4d": 0.83, "Fe 3d": 0.61}}, "ground_state": {"method": "r²SCAN", "program": "our DFT code", "energy_above_hull_meV_per_atom": 58, "magnetic_order": "ferrimagnetic"}, "notes_on_the_results": {"notes": ["Within 1.5 eV of the Fermi level the density of states, per eV and atom and averaged over about 0.1 eV, is highest (1.43) at the lower end of that range. Within 1.5 eV of the Fermi level it is lowest (0.48) at +0.50 eV."]}, "run_times": {"this_property": ["Our DFT code, r²SCAN single point with density of states (8 atoms, 432 k-points, 2,904-point k-mesh for the density of states, spin-polarised): 45 s on 16 vCPUs (AMD EPYC)."]}}